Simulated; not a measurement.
{"material": "amorphous SiO₂/largely crystalline HfO₂ with an oxide layer of 50% Ra and 50% Zr", "family": "dipole layers between amorphous silica and largely crystalline hafnia", "design": {"dopant": "Zr", "codopant": "Ra", "share": 50}, "added_cations_1e14_per_cm2": {"Ra": 3.63, "Zr": 3.63}, "method": "Learned potentials made this structure. NEP89 quenched the two films, and PET-MAD relaxed them, and then, with every mass set to 25 u, melted the middle of the stack at 5000 K, held it at 3200 K for 4.5 ps, cooled it to 1400 K in 9 ps and then to 100 K, and relaxed it. r²SCAN at 500 eV (PAW, Γ point, dipole correction) then relaxed it for up to 12 steps, towards 0.12 eV/Å. Atoms tagged 0 stayed where the potentials put them, and those tagged 2 moved as one body. The undoped stacks' and crystalline oxides' values were calculated beforehand in the DFT code, with the same PAW files. A threshold shift is the vacuum step of a blank, which is the same stack with a layer of HfO₂, less this stack's.", "check_against_measurements": "This method missed its check: for six elements, differences between mean shifts were 0.32 V off, where 0.25 was allowed and predicting no change gives 0.44. That supports a large change's direction, and not its size. The other quantities are unchecked. No measured shift was compared for Ra. No measured shift was compared for Zr.", "limits": "There is no silicon channel, gate metal or fixed charge, and the layer was put at the interface by hand. The potentials have no explicit long-range electrostatics. PET-MAD's energies favour large dipoles more than r²SCAN's do, so it probably exaggerates differences between layers. The slab's free faces can set its gap. The melt's height is fixed by an assumed volume for each oxide, which the added thickness mostly repeats.", "note": "This is one small glass. Its step scatters from glass to glass by 0.6 to 1.2 V, depending on the layer, so only the mean of many is a prediction. A state's shares are as the DFT code divides it among the atoms, and another division would give other shares.", "zero_of_the_shifts": "The blank only adds HfO₂ to HfO₂, which should shift nothing, yet its vacuum step lies 0.26 ± 0.05 V from that of the stack with no layer, for an unknown cause. So the zero of these shifts is unsure by about that much, and those from the blank were mostly more negative than the measured ones.", "threshold_shift_of_all_cells_V": {"mean": -0.737, "standard_error": 0.071, "cells": 128, "mean_from_the_stack_with_no_layer": -0.472}, "r2SCAN": {"vacuum_step_hafnia_less_silica_eV": -1.384, "slab_gap_eV": 4.019, "highest_filled_state_shares": {"Si": 0.02, "O": 0.94, "Hf": 0.01, "Zr": 0.01, "Ra": 0.02}, "lowest_empty_state_shares": {"Si": 0.0, "O": 0.39, "Hf": 0.61, "Zr": 0.0, "Ra": 0.0}, "threshold_shift_V": -0.16, "largest_force_left_eV_per_angstrom": 0.114, "dopants": {"Ra": {"effective_coordination_number": 6.5, "oxygen_bond_angstrom": 2.835, "share_of_its_oxygens_on_Si": 0.25, "share_of_its_oxygens_on_Hf": 0.75}, "Zr": {"effective_coordination_number": 5.01, "oxygen_bond_angstrom": 2.074, "share_of_its_oxygens_on_Si": 0.29, "share_of_its_oxygens_on_Hf": 0.59}}, "Si_O_Si_bridges": 45, "oxygens_on_one_Si": 6, "O_O_bonds": 0}, "structure_from_the_learned_potentials": {"cell_angstrom": [10.5, 10.5, 30.0], "elements": "Si O Si Si Si O O O O Si O O Si O O O O O Si O O Si O O Si Si O Si O Si O O O O Si O O Si O Si O O O Si Si O Si Si Si O Si O O O Si O O O O O O O O Si O O O O O Si O O Hf O Hf O O O O O O Hf O O O Hf Hf O Hf O O Hf Hf Hf O O Hf O Hf O O Hf Hf Hf O Hf O O O Hf O O Hf Hf Hf O O O O O O Hf O O Hf O O O O O O O O O O Hf O O Hf Hf O O O O O Zr O O O Ra Ra O O O O Ra Zr O Zr O O Ra O Zr", "tags": "00001001110001000001110011011001110110111000011011000011100110111100100022121212221221212222211121112112212222112212212112211122222111111211111111111111111111111111", "positions_angstrom": [[8.664, 9.329, 6.422], [10.185, 8.838, 6.361], [7.684, 6.596, 6.275], [7.259, 2.282, 8.701], [8.93, 8.57, 11.321], [2.057, 10.131, 6.343], [5.978, 1.662, 7.907], [2.728, 5.572, 11.458], [4.448, 7.514, 12.218], [2.847, 2.373, 9.285], [9.453, 3.037, 5.428], [3.985, 9.291, 7.818], [4.941, 5.082, 6.448], [10.376, 0.243, 9.666], [10.035, 4.465, 7.677], [1.264, 8.725, 8.407], [8.048, 9.364, 7.942], [1.68, 3.224, 8.474], [7.469, 8.053, 8.742], [3.723, 10.438, 12.571], [3.622, 7.338, 9.734], [3.21, 1.064, 13.718], [6.226, 5.941, 5.932], [8.746, 0.332, 5.812], [5.273, 4.431, 9.402], [3.998, 6.487, 11.078], [8.416, 2.32, 7.586], [9.269, 0.883, 10.71], [4.11, 3.321, 9.53], [5.539, 1.998, 6.362], [4.389, 0.881, 6.091], [0.383, 6.118, 12.474], [10.326, 8.277, 10.571], [7.987, 1.524, 9.951], [3.386, 0.126, 7.133], [2.802, 1.552, 10.726], [0.537, 4.919, 10.141], [2.026, 5.938, 6.296], [8.702, 10.135, 11.587], [3.307, 0.004, 10.966], [6.725, 3.702, 9.3], [6.88, 1.986, 5.439], [7.811, 8.13, 5.674], [4.512, 8.522, 9.12], [0.859, 4.606, 8.591], [10.004, 1.865, 11.763], [0.452, 2.37, 13.003], [1.22, 8.806, 6.785], [1.224, 5.052, 11.611], [5.216, 5.452, 10.666], [9.922, 4.499, 6.048], [8.8, 5.603, 5.653], [1.813, 5.718, 7.897], [5.887, 7.891, 8.601], [9.768, 6.595, 13.502], [1.249, 3.66, 12.421], [6.335, 5.029, 17.03], [4.932, 5.23, 8.052], [3.539, 5.602, 5.83], [2.008, 9.579, 10.771], [3.907, 2.448, 13.818], [0.9, 5.006, 5.532], [4.554, 9.788, 10.206], [0.752, 9.356, 9.795], [7.787, 7.996, 10.327], [8.898, 7.841, 12.781], [4.967, 3.49, 6.138], [1.839, 7.519, 6.043], [10.373, 7.008, 14.944], [8.409, 1.913, 6.015], [7.998, 6.759, 7.89], [3.024, 1.074, 8.376], [6.138, 5.204, 23.046], [7.249, 3.454, 22.755], [4.898, 10.5, 20.431], [9.971, 10.452, 22.558], [5.796, 3.286, 18.911], [7.58, 1.705, 24.569], [8.612, 1.46, 20.051], [4.771, 1.702, 24.521], [9.97, 3.447, 22.554], [3.473, 10.452, 24.144], [5.021, 8.801, 16.384], [2.001, 10.451, 22.752], [7.251, 10.456, 22.756], [1.789, 8.652, 19.134], [0.886, 1.701, 23.035], [5.585, 5.196, 20.762], [0.888, 8.702, 23.037], [2.329, 8.703, 24.567], [2.328, 1.704, 24.561], [8.725, 3.452, 24.142], [0.888, 5.2, 23.036], [9.578, 3.367, 20.341], [0.756, 0.075, 18.952], [6.042, 0.064, 18.768], [6.138, 8.706, 23.044], [5.731, 1.517, 16.752], [9.518, 6.781, 20.33], [8.324, 3.553, 18.6], [4.722, 10.454, 22.561], [4.727, 7.027, 20.399], [1.581, 5.255, 18.91], [8.725, 10.454, 24.144], [7.582, 5.203, 24.572], [1.874, 1.877, 19.228], [10.023, 1.703, 24.514], [4.772, 5.203, 24.52], [2.0, 6.952, 22.754], [6.135, 1.705, 23.045], [8.572, 0.967, 17.176], [0.478, 7.052, 18.922], [3.474, 6.951, 24.146], [3.471, 3.452, 24.145], [9.88, 10.432, 20.501], [9.968, 6.951, 22.554], [4.772, 8.701, 24.517], [5.694, 8.699, 20.944], [2.328, 5.202, 24.566], [6.279, 8.858, 13.78], [5.93, 1.694, 20.965], [8.728, 6.952, 24.145], [7.582, 8.708, 24.571], [0.591, 1.769, 20.931], [4.625, 3.245, 20.468], [2.89, 6.878, 19.726], [4.72, 6.952, 22.561], [10.023, 5.2, 24.511], [4.72, 3.452, 22.562], [2.001, 3.454, 22.749], [10.024, 8.697, 24.513], [8.462, 6.426, 18.627], [8.85, 8.754, 20.166], [5.786, 6.948, 18.737], [3.008, 3.846, 19.37], [5.328, 6.769, 16.651], [0.502, 5.152, 20.72], [7.25, 6.955, 22.761], [7.236, 1.753, 18.332], [6.988, 5.098, 19.0], [3.443, 1.515, 20.434], [8.39, 5.037, 20.711], [2.801, 1.404, 17.484], [3.615, 9.592, 19.083], [10.198, 2.627, 14.388], [4.439, 0.091, 17.101], [1.576, 1.185, 13.408], [5.102, 6.518, 14.621], [8.507, 5.603, 13.724], [0.486, 0.556, 15.973], [9.127, 4.449, 16.094], [1.062, 5.227, 16.973], [0.504, 3.341, 18.833], [7.343, 7.168, 15.8], [3.498, 0.06, 15.019], [4.139, 3.584, 16.026], [4.286, 8.634, 13.937], [2.626, 7.713, 14.512], [6.906, 7.034, 13.935], [3.423, 6.246, 16.934], [0.876, 8.856, 20.933], [8.003, 8.834, 17.568], [1.53, 8.714, 17.113], [1.682, 7.042, 16.053]]}, "structure_after_r2SCAN": {"cell_angstrom": [10.5, 10.5, 30.0], "elements": "Si O Si Si Si O O O O Si O O Si O O O O O Si O O Si O O Si Si O Si O Si O O O O Si O O Si O Si O O O Si Si O Si Si Si O Si O O O Si O O O O O O O O Si O O O O O Si O O Hf O Hf O O O O O O Hf O O O Hf Hf O Hf O O Hf Hf Hf O O Hf O Hf O O Hf Hf Hf O Hf O O O Hf O O Hf Hf Hf O O O O O O Hf O O Hf O O O O O O O O O O Hf O O Hf Hf O O O O O Zr O O O Ra Ra O O O O Ra Zr O Zr O O Ra O Zr", "tags": "00001001110001000001110011011001110110111000011011000011100110111100100022121212221221212222211121112112212222112212212112211122222111111211111111111111111111111111", "positions_angstrom": [[8.664, 9.329, 6.422], [10.185, 8.838, 6.361], [7.684, 6.596, 6.275], [7.259, 2.282, 8.701], [8.898, 8.58, 11.331], [2.057, 10.131, 6.343], [5.978, 1.662, 7.907], [2.598, 5.666, 11.499], [4.51, 7.472, 12.164], [2.831, 2.361, 9.291], [9.453, 3.037, 5.428], [3.985, 9.291, 7.818], [4.941, 5.082, 6.448], [10.342, 0.228, 9.642], [10.035, 4.465, 7.677], [1.264, 8.725, 8.407], [8.048, 9.364, 7.942], [1.68, 3.224, 8.474], [7.469, 8.053, 8.742], [3.581, 10.382, 12.59], [3.603, 7.332, 9.704], [2.921, 0.955, 13.714], [6.226, 5.941, 5.932], [8.746, 0.332, 5.812], [5.253, 4.41, 9.396], [3.927, 6.473, 11.06], [8.416, 2.32, 7.586], [9.236, 0.882, 10.678], [4.11, 3.287, 9.507], [5.539, 1.998, 6.362], [4.389, 0.881, 6.091], [0.098, 6.02, 12.381], [10.287, 8.272, 10.567], [7.926, 1.46, 9.923], [3.386, 0.126, 7.133], [2.781, 1.536, 10.722], [0.506, 4.894, 10.12], [2.026, 5.938, 6.296], [8.722, 10.152, 11.612], [3.273, -0.015, 10.977], [6.719, 3.703, 9.296], [6.88, 1.986, 5.439], [7.811, 8.13, 5.674], [4.512, 8.522, 9.12], [0.859, 4.606, 8.591], [9.913, 1.968, 11.64], [0.312, 2.377, 12.956], [1.22, 8.806, 6.785], [1.117, 5.05, 11.617], [5.121, 5.4, 10.672], [9.922, 4.499, 6.048], [8.8, 5.603, 5.653], [1.813, 5.718, 7.897], [5.887, 7.891, 8.601], [9.386, 6.42, 13.344], [1.179, 3.655, 12.422], [5.69, 4.662, 16.867], [4.932, 5.23, 8.052], [3.539, 5.602, 5.83], [1.978, 9.562, 10.751], [3.622, 2.316, 13.92], [0.9, 5.006, 5.532], [4.53, 9.779, 10.219], [0.72, 9.344, 9.79], [7.758, 8.029, 10.323], [8.769, 7.862, 12.773], [4.967, 3.49, 6.138], [1.839, 7.519, 6.043], [9.934, 6.605, 14.843], [8.409, 1.913, 6.015], [7.998, 6.759, 7.89], [3.024, 1.074, 8.376], [5.243, 4.878, 22.924], [6.355, 3.128, 22.633], [4.128, 10.167, 20.307], [9.076, 10.125, 22.436], [4.992, 2.98, 18.793], [6.686, 1.378, 24.447], [7.797, 1.139, 19.931], [3.877, 1.375, 24.399], [9.075, 3.12, 22.431], [2.579, 10.125, 24.022], [4.456, 8.533, 16.237], [1.107, 10.124, 22.63], [6.357, 10.13, 22.634], [0.982, 8.336, 18.997], [-0.008, 1.375, 22.912], [4.736, 4.884, 20.648], [-0.007, 8.375, 22.915], [1.435, 8.376, 24.445], [1.434, 1.378, 24.438], [7.831, 3.125, 24.02], [-0.007, 4.874, 22.914], [8.747, 3.041, 20.191], [-0.062, -0.279, 18.808], [5.298, -0.248, 18.673], [5.244, 8.379, 22.922], [4.977, 1.206, 16.683], [8.669, 6.48, 20.202], [7.549, 3.228, 18.454], [3.827, 10.128, 22.439], [3.936, 6.716, 20.209], [0.763, 4.948, 18.858], [7.83, 10.127, 24.022], [6.688, 4.876, 24.449], [1.057, 1.552, 19.097], [9.129, 1.376, 24.392], [3.878, 4.876, 24.398], [1.106, 6.625, 22.631], [5.241, 1.378, 22.923], [7.854, 0.666, 17.023], [-0.34, 6.76, 18.859], [2.58, 6.624, 24.023], [2.577, 3.125, 24.022], [9.058, 10.102, 20.362], [9.074, 6.624, 22.432], [3.877, 8.375, 24.395], [4.883, 8.361, 20.845], [1.434, 4.875, 24.444], [5.969, 8.778, 13.878], [5.095, 1.385, 20.868], [7.833, 6.625, 24.023], [6.687, 8.381, 24.449], [-0.233, 1.438, 20.802], [3.812, 2.922, 20.334], [2.103, 6.515, 19.521], [3.826, 6.625, 22.439], [9.129, 4.873, 24.388], [3.826, 3.125, 22.44], [1.106, 3.127, 22.627], [9.129, 8.37, 24.391], [7.685, 6.1, 18.486], [8.012, 8.442, 20.045], [5.017, 6.581, 18.58], [2.19, 3.505, 19.251], [4.893, 6.447, 16.408], [-0.366, 4.832, 20.65], [6.355, 6.629, 22.639], [6.496, 1.444, 18.131], [6.206, 4.761, 18.866], [2.647, 1.168, 20.258], [7.536, 4.705, 20.582], [2.009, 1.012, 17.398], [2.866, 9.175, 19.026], [9.993, 2.598, 14.304], [3.736, -0.234, 17.041], [1.322, 1.094, 13.303], [4.61, 6.446, 14.404], [8.044, 5.535, 13.335], [-0.189, 0.26, 15.716], [8.496, 4.347, 15.94], [0.57, 5.035, 16.916], [-0.303, 3.049, 18.706], [6.86, 6.754, 15.567], [3.016, -0.128, 14.974], [3.306, 3.318, 16.231], [3.923, 8.537, 14.005], [2.134, 7.698, 14.294], [6.414, 6.92, 13.647], [2.983, 5.968, 16.493], [0.049, 8.55, 20.822], [7.357, 8.555, 17.367], [0.936, 8.365, 16.976], [1.268, 6.785, 15.822]]}, "run_times": ["melt and quench of 2 cells with the learned potential PET-MAD, 64 runs (164 atoms): 1,951 to 5,797 s each on 4 vCPUs (AMD EPYC, Intel Xeon).", "r²SCAN relaxation, 128 runs (164 atoms): 260 to 1,866 s each on 16 vCPUs (AMD EPYC, Intel Xeon).", "HSE06 single point, 4 runs (164 atoms): 632 to 1,075 s each on 16 vCPUs (AMD EPYC, Intel Xeon)."]}